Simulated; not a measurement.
{"formula": "Na3Nd2YS6", "space_group": "C2/m", "property": "refractive index and optical absorption", "method": {"name": "r²SCAN by independent particles, moved to HSE06's gap, without excitons, local fields, phonons or spin–orbit coupling", "program": "our DFT code", "known_error": "We have no test with 4f electrons held in the core, and in our tests on 54 other crystals with direct gaps over 1.2 eV, it missed the refractive index measured below the gap by 3% on average."}, "notes": ["The 4f electrons of Nd are held in the core, so every transition from or to them is missing, and the real crystal can absorb light below these onsets.", "The onsets share the error of HSE06's gap. In our tests on six semiconductors with 4f electrons in the core, HSE06's gap was narrower than the measured one, mostly an edge of absorption, by 0.35 eV on average and by up to 0.6.", "Coordinates of k are in the reciprocal axes of the conventional cell.", "The remaining notes are on the crystal's structure and ground state.", "Nd is calculated as trivalent, with its 4f electrons held in the core, so their moment and levels are left out. Its PAW file is pslibrary's, regenerated with an added f projector that was set by agreement with VASP.", "The gap in r²SCAN is usually too narrow, but the 4f levels that are left out, above all Pr's and Tb's, can really lie inside a wide gap, and make the real one narrower still."], "values": {"refractive_index_at_long_wavelengths": 2.22, "electronic_permittivity": 4.95, "refractive_index_at_589_nm": 2.34, "refractive_index_at_589_nm_by_polarisation": {"perpendicular to the ab plane": 2.24, "along a": 2.39, "along b": 2.39}, "birefringence_at_long_wavelengths": 0.118, "birefringence_at_589_nm": 0.146, "abbe_number": 14, "onset_of_direct_absorption_at_1_per_μm_eV": 3.79, "onset_above_band_gap_eV": 0.65, "onset_of_direct_absorption_at_10_per_μm_eV": 3.85, "direct_absorption_at_589_nm_per_μm": 0, "efficiency_of_an_ideal_solar_cell_0.5_μm_thick_by_direct_absorption_percent": 0.4}, "structure": {"cell": {"a": 7.059, "b": 12.226, "c": 7.045, "beta": 109.53}, "sites": [["Na", "2a", 0, 0, 0], ["Na", "4g", 0, 0.3336, 0], ["Nd", "4h", 0, 0.1666, 0.5], ["Y", "2d", 0, 0.5, 0.5], ["S", "4i", 0.2526, 0, 0.7321], ["S", "8j", 0.2403, 0.3375, 0.7334]], "relaxed_in": "r²SCAN", "starting_structure": "a calculated one from the Alexandria database"}, "ground_state": {"method": "r²SCAN", "program": "our DFT code", "energy_above_hull_meV_per_atom": 4, "magnetic_order_without_4f_moments": "none"}, "notes_on_the_results": {"notes": ["Every transition is moved up by 0.57 eV, which makes the least direct gap 3.41 eV, as in HSE06. The band gap in HSE06 is 3.14 eV, and without phonons nothing is absorbed between the two.", "The transition across r²SCAN's least direct gap, at the zone-boundary point k = (0.5, 0.5, −0.5), is forbidden or nearly so: its Kane energy 2|p|²/m is under 0.01 eV. The first transition at that point whose mean Kane energy is 1 eV or more lies 0.42 eV higher.", "Direct absorption that is under 1 per μm, but can still matter in a thick piece, begins at the least direct gap of 3.41 eV.", "The polarisations' onsets lie close together: their spread, from where one reaches 1 per μm to where all do, is 0.02 eV.", "Up to 10 eV, the mean ε₂, smoothed by 0.1 eV, has peaks of 7.9 at 4.5 eV and 9.8 at 7.0 eV.", "Sunlight (AM1.5G) offers 1.2 mA/cm² above the band gap of 3.14 eV, of which a film 500 nm thick on a mirror, with no reflection at its front, absorbs 0.1 by direct transitions. With only the radiative loss of a perfect absorber with that gap, a film's efficiency would be 0.4%."]}, "run_times": {"this_property": ["Our DFT code, HSE06 single point with band energies (12 atoms, 36 k-points, bands at 3 k-points): 86 s on 16 vCPUs (Intel Xeon).", "Our DFT code, r²SCAN single point with independent-particle optics (12 atoms, 4×4×4 k-mesh, 117 bands, k·p interpolation between the k-points): 2.0 min on 4 vCPUs (Intel Xeon).", "Our DFT code, r²SCAN single point with independent-particle optics (12 atoms, 4×4×4 k-mesh, 1 k-point for the optics, 39 empty bands): 34 s on 4 vCPUs (Intel Xeon).", "Together these used 33 vCPU-minutes."]}}